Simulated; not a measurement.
{"formula": "UFeC2", "space_group": "P4/nmm", "property": "a calculation that gave no result", "of": {"calculation": "the spins' linear response", "settings": {"transition": "Néel", "functional": "r2SCAN"}}, "method": {"name": "the spins' linear response, for the crystal as relaxed in r²SCAN", "program": "dft"}, "notes": ["The remaining notes are on the crystal's structure and ground state.", "r²SCAN puts the magnetic metals Cr, Fe and Co too low in energy beside many of their compounds, so one that has been made can seem unstable, most of all where that element is among its competing phases.", "A partly filled 5f shell has several states in r²SCAN, and a calculation can end in one that is up to 0.1 eV per atom above the lowest, with another gap and another ranking of the magnetic orders. In our tests, r²SCAN's volumes for metals with moments on uranium ran from 4% too small to 7% too large. In our tests against measurement, r²SCAN bound uranium's carbides too weakly, by 0.05 to 0.3 eV per atom, and most where they have least carbon.", "DFT can miss strong correlation in the 5f bands of uranium, so the real states at the Fermi level may be quite different.", "r²SCAN can give a metal moments that are too large, or that the real one lacks, and can choose the wrong order."], "caution": "The crystal's structure or ground state is in some doubt; see the notes after the results.", "structure": {"origin_choice": 2, "cell": {"a": 3.485, "c": 7.632}, "sites": [["U", "2c", 0.25, 0.25, 0.3273], ["Fe", "2a", 0.75, 0.25, 0], ["C", "2c", 0.25, 0.25, 0.6359], ["C", "2c", 0.25, 0.25, 0.8256]], "relaxed_in": "r²SCAN", "starting_structure": "a calculated one from the Materials Project"}, "ground_state": {"method": "r²SCAN", "program": "dft", "energy_above_hull_meV_per_atom": 56, "magnetic_order": "antiferromagnetic"}, "notes_on_the_results": {"notes": ["The calculation in r²SCAN gave no ordering temperature. The response couldn't be completed, as happens where a moment dies on the finer mesh or the state is unstable, so there are no values.", "The remaining notes are on the crystal's structure and ground state.", "The ground state's moments on uranium are the spins alone, without the orbital moments that spin–orbit coupling brings. The real moments on uranium, and their order, may be quite different, and in many such metals they vanish."]}, "run_times": {"this_calculation": ["r²SCAN single point (16 atoms, 98 k-points, spin-polarised, light settings): 24 s on 4 vCPUs (AMD EPYC).", "r²SCAN single point with exchange couplings, stopped by an error (16 atoms, 648 k-points, spin-polarised): 9.9 min on 16 vCPUs (AMD EPYC).", "Together these used 2.7 vCPU-hours."]}}